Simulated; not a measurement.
{"formula": "NdP5", "space_group": "P2_1/m", "property": "surface energy and band edges", "of": {"face": "(1 0 0)", "termination": "Nd, with 3 P at 1.41 Å beneath it as cut"}, "method": {"name": "r²SCAN on a slab, with HSE06 for the band edges that are marked so", "program": "our DFT code", "known_error": "In our tests on ten faces, ionisation energies were on average 0.4 eV off in HSE06 and 0.8 in r²SCAN, and up to 1.1 and 1.7 too low (MgO), and seven faces' affinities 0.3 and 0.4 eV off on average, and up to 0.9 and 1.2; the surface energy is untested."}, "notes": ["The cut parts a slightly buckled plane of atoms, and a face that ends in the whole plane can have very different values.", "The cut breaks 15.3 Nd–P (3.04 to 3.09 Å) bonds per nm², for the two new faces together.", "The band edges leave out the 4f levels of Nd, which may really lie in the gap and set the ionisation energy or the affinity.", "The slab is bare and stoichiometric. A learned potential (PET-OMat) chose its cut and starting positions, from which r²SCAN relaxed it, with its middle held. A reconstruction may have been missed.", "The remaining notes are on the crystal's structure and ground state.", "Nd is calculated as trivalent, with its 4f electrons held in the core, so their moment and levels are left out. Its PAW file is pslibrary's, regenerated with an added f projector that was set by agreement with VASP."], "caution": "Some of these results are doubtful; see the notes after them.", "structure": {"cell": {"a": 5.06, "b": 9.58, "c": 5.471, "beta": 102.19}, "sites": [["Nd", "2e", 0.0084, 0.25, 0.3491], ["P", "2e", 0.2924, 0.25, 0.9011], ["P", "4f", 0.2946, 0.5303, 0.4014], ["P", "4f", 0.3858, 0.5901, 0.0481]], "relaxed_in": "r²SCAN", "starting_structure": "a calculated one from the Materials Project", "slab": {"atoms": 60, "thickness_A": 24.7, "surface_cell": {"a": 5.47, "b": 9.58, "gamma": 90.0}}}, "values": {"surface_energy_J_per_m2": 0.7, "ionisation_energy_eV": 3.9, "electron_affinity_eV": 3.72, "ionisation_energy_hse06_eV": 4.14, "electron_affinity_hse06_eV": 3.6, "gap_at_face_eV": 0.18, "tensile_surface_stress_averaged_over_directions_N_per_m": -1.5, "outer_atoms_move_out_from_slab_middle_A": {"Nd": -1.29}}, "ground_state": {"method": "r²SCAN", "program": "our DFT code", "energy_above_hull_meV_per_atom": 0, "magnetic_order_without_4f_moments": "none"}, "notes_on_the_results": {"notes": ["Relaxing moves Nd atoms by up to 1.4 Å, so the values are of a face that has rearranged, and may no longer end as it was cut.", "The remaining notes are on the crystal's structure and ground state.", "In r²SCAN, a gap as narrow as this crystal's is often half the real one, or less."]}, "run_times": {"this_property": ["The learned potential PET-OMat, first guess at the structure, which DFT may not use (12 atoms): 9 s on 4 vCPUs (AMD EPYC).", "The learned potential PET-OMat, screening and relaxations of candidate slabs, 3 runs (at most 128 atoms): from 63 s (1 face) to 6.4 min (14 faces) on 16 vCPUs (AMD EPYC), summing to 8.9 min.", "Our DFT code, r²SCAN relaxation in a fixed cell, 11 runs (cell with vacuum): from 26 s (24 atoms, 25 k-points, 6 steps) to 7.0 min (120 atoms, 14 k-points, 10 steps) on 16 vCPUs (AMD EPYC), summing to 21 min.", "Our DFT code, r²SCAN single point, 24 runs: from 10 s (24 atoms, 96 k-points) to 6.5 min (120 atoms, 30 k-points, cell with vacuum) on 16 vCPUs (AMD EPYC), summing to 31 min.", "Our DFT code, r²SCAN single point, 5 runs: from 14 s (12 atoms, 126 k-points) to 27 s (36 atoms, 6 k-points, cell with vacuum) on 4 vCPUs (AMD EPYC), summing to 1.8 min.", "Our DFT code, r²SCAN single point with band energies, 4 runs (cell with vacuum): from 53 s (60 atoms, 18 k-points, bands at 18 k-points) to 2.0 min (72 atoms, 18 k-points, bands at 22 k-points) on 16 vCPUs (AMD EPYC), summing to 5.7 min.", "Our DFT code, r²SCAN single point with band energies, 2 runs (12 atoms, bands at 1 k-point): 10 s (90 k-points) and 13 s (64 k-points) on 4 vCPUs (AMD EPYC).", "Our DFT code, HSE06 single point, 6 runs: from 2.5 min (12 atoms, 64 k-points) to 73 min (72 atoms, 4 k-points, cell with vacuum) on 16 vCPUs (AMD EPYC), summing to 1.9 h.", "Together these used 48 vCPU-hours.", "These runs were for 5 cuts of its faces together."]}}